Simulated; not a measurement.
{"formula": "Al2Mo3O12", "space_group": "P2_1/c", "property": "relaxed structure and ground state", "method": {"name": "r²SCANh", "program": "dft", "in_general": "The crystal is relaxed with density functional theory in a plane-wave PAW code, using r²SCANh, a hybrid of r²SCAN with a tenth of exact exchange, with spin. DFT starts from a learned potential's guess (PET-MAD or PET-OMat) where that lies near the starting structure, and from the starting structure too where the guess goes far. A few collinear magnetic orders are tried wherever a moment survives, and the relaxation keeps the starting symmetry unless such an order lowers it. All this is at 0 K, for perfectly ordered crystals, without zero-point energy, spin–orbit coupling, a Hubbard U or long-range dispersion forces. Here r²SCAN relaxes each crystal first and searches its magnetic orders. r²SCANh then relaxes it again on a coarser k-mesh, and its energy is corrected to the usual mesh by the change that r²SCAN shows between the two. That leaves an error of about 2 meV per atom in an insulator, and up to 20 in a metal. Where both functionals give a crystal no moments and a gap of over 0.15 eV, and r²SCAN shows that the coarser mesh displaces its structure, that is corrected in the same way."}, "values": {"volume_Å3_per_atom": 14.88, "density_g_per_cm3": 3.5, "formation_energy_eV_per_atom": -2.445, "band_gap_eV": 5.19, "least_direct_gap_eV": 5.2, "magnetic_order": "none"}, "structure": {"cell": {"a": 15.416, "b": 9.037, "c": 15.379, "beta": 109.12}, "sites": [["Al", "4e", 0.0517, 0.0393, 0.1772], ["Al", "4e", 0.1848, 0.0278, 0.5665], ["Al", "4e", 0.3176, 0.5353, 0.4362], ["Al", "4e", 0.4215, 0.5223, 0.8122], ["Mo", "4e", 0.0178, 0.7469, 0.0151], ["Mo", "4e", 0.1331, 0.1231, 0.7742], ["Mo", "4e", 0.2178, 0.6252, 0.8648], ["Mo", "4e", 0.2552, 0.113, 0.1138], ["Mo", "4e", 0.3825, 0.6158, 0.2333], ["Mo", "4e", 0.4877, 0.2479, 0.4922], ["O", "4e", 0.008, 0.6094, 0.5879], ["O", "4e", 0.0175, 0.6833, 0.408], ["O", "4e", 0.0457, 0.4979, 0.2794], ["O", "4e", 0.0747, 0.125, 0.5022], ["O", "4e", 0.0961, 0.1918, 0.2645], ["O", "4e", 0.1197, 0.6494, 0.0658], ["O", "4e", 0.1272, 0.5964, 0.7617], ["O", "4e", 0.149, 0.0728, 0.1278], ["O", "4e", 0.1654, 0.0811, 0.6783], ["O", "4e", 0.1998, 0.5273, 0.9557], ["O", "4e", 0.2309, 0.1065, 0.8724], ["O", "4e", 0.2293, 0.6844, 0.3881], ["O", "4e", 0.2506, 0.2058, 0.5714], ["O", "4e", 0.2764, 0.5136, 0.537], ["O", "4e", 0.2927, 0.5683, 0.1339], ["O", "4e", 0.3208, 0.566, 0.8519], ["O", "4e", 0.3425, 0.0989, 0.2204], ["O", "4e", 0.3586, 0.5588, 0.3321], ["O", "4e", 0.3948, 0.6908, 0.7359], ["O", "4e", 0.4074, 0.1109, 0.9841], ["O", "4e", 0.4045, 0.6787, 0.4997], ["O", "4e", 0.4505, 0.1376, 0.3938], ["O", "4e", 0.4827, 0.5276, 0.2307], ["O", "4e", 0.4996, 0.6424, 0.9085]], "relaxed_in": "r²SCANh", "starting_structure": "a measured one from the Crystallography Open Database", "before_relaxation": {"space_group": "P2_1/c", "cell": {"a": 15.425, "b": 9.044, "c": 15.38, "beta": 109}, "sites": [["Al", "4e", 0.05, 0.046, 0.177], ["Al", "4e", 0.179, 0.029, 0.562], ["Al", "4e", 0.313, 0.526, 0.432], ["Al", "4e", 0.42, 0.521, 0.811], ["Mo", "4e", 0.018, 0.745, 0.0154], ["Mo", "4e", 0.1318, 0.122, 0.7738], ["Mo", "4e", 0.2194, 0.626, 0.8663], ["Mo", "4e", 0.2563, 0.111, 0.113], ["Mo", "4e", 0.3805, 0.618, 0.2335], ["Mo", "4e", 0.4888, 0.247, 0.4923], ["O", "4e", 0.0095, 0.608, 0.5897], ["O", "4e", 0.0155, 0.68, 0.4064], ["O", "4e", 0.046, 0.501, 0.2805], ["O", "4e", 0.0737, 0.128, 0.5022], ["O", "4e", 0.0958, 0.19, 0.2648], ["O", "4e", 0.1197, 0.646, 0.0667], ["O", "4e", 0.1236, 0.599, 0.7616], ["O", "4e", 0.1482, 0.069, 0.1282], ["O", "4e", 0.1676, 0.083, 0.6779], ["O", "4e", 0.2013, 0.528, 0.9563], ["O", "4e", 0.2314, 0.105, 0.8707], ["O", "4e", 0.2307, 0.683, 0.3892], ["O", "4e", 0.2506, 0.208, 0.5708], ["O", "4e", 0.2727, 0.515, 0.5369], ["O", "4e", 0.2946, 0.57, 0.1326], ["O", "4e", 0.3225, 0.557, 0.8495], ["O", "4e", 0.3445, 0.098, 0.2175], ["O", "4e", 0.3562, 0.563, 0.3312], ["O", "4e", 0.397, 0.697, 0.7363], ["O", "4e", 0.4036, 0.115, 0.986], ["O", "4e", 0.4073, 0.673, 0.5047], ["O", "4e", 0.4471, 0.139, 0.3917], ["O", "4e", 0.4817, 0.52, 0.2317], ["O", "4e", 0.498, 0.642, 0.9096]]}}, "measured": ["The calculation began from the structure of COD 1530062 (Harrison et al., Journal of Solid State Chemistry, 1988)."], "notes_on_the_results": {"notes": ["Relaxed Al₂Mo₃O₁₂: space group P2_1/c, 136 atoms in the primitive cell, 14.88 Å³ per atom, 3.50 g/cm³", "Neighbours: Al1, Al2, Al3 and Al4 have 6 O at 1.86 to 1.91 Å [AlO₆ octahedron]. Mo1, Mo2, Mo3, Mo4, Mo5 and Mo6 have 4 O at 1.74 to 1.76 Å [MoO₄ tetrahedron]. O1, O2, O3, O4, O5, O6, O7, O8, O9, O10, O11, O12, O13, O14, O15, O16, O17, O18, O19, O20, O21, O22, O23 and O24 have 1 Mo at 1.74 to 1.76 Å and 1 Al at 1.86 to 1.91 Å (Mo–O–Al 136 to 173°). The shortest Al–Mo distance is 3.40 Å.", "Formation energy: −2.445 eV per atom, from fcc Al (space group Fm-3m), bcc Mo (space group Im-3m) and O₂ molecules.", "Magnetism: no moments.", "r²SCAN had relaxed the crystal to 14.96 Å³ per atom.", "Band gap (r²SCANh): 5.19 eV, indirect, from Γ to a point near k = (0.58, 0, −0.42). At their nearest, the two edges' k-points lie 0.26 Å⁻¹ apart. The least direct gap is 5.20 eV, at Γ. On this structure r²SCAN's gap is 4.35 eV, and its least direct gap is 4.36 eV. Here k is in the reciprocal axes of the conventional cell."]}, "run_times": {"this_calculation": ["The learned potential PET-MAD, first guess at the structure, which DFT may not use (136 atoms): 55 s on 4 vCPUs (AMD EPYC).", "r²SCAN single point, 4 runs (136 atoms): from 12 s (2 k-points) to 93 s (24 k-points) on 16 vCPUs, summing to 4.3 min.", "r²SCAN relaxation (136 atoms, 9 k-points, 6 steps): 59 s on 16 vCPUs (Intel Xeon).", "r²SCANh relaxation (136 atoms, 2 k-points, 5 steps): 3.0 min on 32 vCPUs (AMD EPYC).", "r²SCAN single point with band energies, 3 runs (136 atoms, 9 k-points): from 43 s (bands at 10 k-points) to 1.8 min (bands at 26 k-points) on 16 vCPUs, summing to 3.5 min.", "r²SCANh single point with band energies (136 atoms, 2 k-points, bands at 1 k-point): 2.4 min on 32 vCPUs (AMD EPYC).", "Together these used 5.3 vCPU-hours."]}}